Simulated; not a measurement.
{"formula": "CaSc5Bi6", "space_group": "C2/m", "property": "relaxed structure and formation energy", "method": {"name": "r²SCAN+rVV10", "program": "dft"}, "notes": ["A learned potential took the relaxation's first steps, and DFT finished it. No distortion of lower symmetry was looked for, except any that an order of spins or orbitals brings, so the crystal may be unstable against one.", "The values with spin–orbit coupling rest on a further run, with no atom moved. All the others leave it out.", "The hull is built from a list of measured and predicted phases of these elements, in the same method. Most of those were relaxed by a learned potential and then loosely by DFT, which in a few left the potential's cell as it was.", "In our tests the cohesive energies of 22 transition metals missed by 0.4 eV per atom on average, and a compound carries its elements' errors in proportion.", "Without spin–orbit coupling, which lowers free atoms of Tl, Pb, Bi and Po, the cohesive energy is too high.", "The states at the Fermi level are averaged over about 0.1 eV.", "A label such as Sc1 counts that element's sites, in the structure's order.", "The formation energy is relative to fcc Ca, hcp Sc (ferromagnetic in r²SCAN+rVV10, unlike the real metal; the moments lower that metal by about 40 meV per Sc atom) and rhombohedral Bi.", "Our list of phases has no other structure of this formula, so none was compared."], "values": {"formation_energy_eV_per_atom": -0.856, "energy_above_hull_meV_per_atom": 20, "cohesive_energy_eV_per_atom": 4.07, "band_gap_eV": 0.0, "states_at_fermi_level_per_eV_per_atom": 0.19, "unenhanced_sommerfeld_coefficient_mJ_per_K2_per_mol_of_atoms": 0.46, "density_g_per_cm3": 7.58, "volume_Å3_per_atom": 27.73, "magnetic_order": "none", "formation_energy_with_spin_orbit_eV_per_atom": -0.848, "band_gap_with_spin_orbit_eV": 0.0, "states_at_fermi_level_with_spin_orbit_per_eV_per_atom": 0.19, "dimensions_of_bonding": 3, "is_polar": false, "nearest_neighbours_Å": {"Sc–Bi": 2.94, "Ca–Bi": 3.11}, "neighbours": {"Ca": "6 Bi (2 at 3.11 and 4 at 3.13 Å) [octahedron]", "Sc1": "6 Bi (2 at 2.94 and 4 at 3.03 Å) [octahedron, angles 86 to 94°]", "Sc2": "6 Bi (2 at 3.01 and 4 at 3.02 Å) [octahedron, angles 88 to 95°]", "Sc3": "6 Bi (2 at 2.97, 2 at 3.00 and 2 at 3.04 Å) [octahedron, angles 87 to 94°]", "Bi1": "5 Sc (1 at 2.94, 2 at 3.00 and 2 at 3.02 Å) and 1 Ca at 3.11 Å", "Bi2": "5 Sc at 2.97 to 3.04 Å and 1 Ca at 3.13 Å"}, "lowest_mixture_of_other_formulas": [{"formula": "ScBi", "space_group": "P6_3/mmc", "share_of_atoms": 0.833, "formation_energy_eV_per_atom": -0.864, "structure_is_from": "our own calculations"}, {"formula": "Ca11Bi10", "space_group": "I4/mmm", "share_of_atoms": 0.146, "formation_energy_eV_per_atom": -0.98, "structure_is_from": "the Materials Project"}, {"formula": "CaBi2", "space_group": "Cmcm", "share_of_atoms": 0.021, "formation_energy_eV_per_atom": -0.641, "structure_is_from": "the Materials Project"}], "energy_above_that_mixture_meV_per_atom": 20}, "structure": {"cell": {"a": 7.416, "b": 12.837, "c": 7.414, "beta": 109.47}, "sites": [["Ca", "2a", 0, 0, 0], ["Sc", "2d", 0, 0.5, 0.5], ["Sc", "4g", 0, 0.3315, 0], ["Sc", "4h", 0, 0.1614, 0.5], ["Bi", "4i", 0.261, 0, 0.7468], ["Bi", "8j", 0.241, 0.3275, 0.7422]], "relaxed_in": "r²SCAN+rVV10", "before_relaxation": {"source": "a calculated one from the Alexandria database", "space_group": "C2/m", "cell": {"a": 7.471, "b": 12.95, "c": 7.493, "beta": 109.52}, "sites": [["Ca", "2a", 0, 0, 0], ["Sc", "2d", 0, 0.5, 0.5], ["Sc", "4g", 0, 0.3309, 0], ["Sc", "4h", 0, 0.1603, 0.5], ["Bi", "4i", 0.2623, 0, 0.7475], ["Bi", "8j", 0.2402, 0.3272, 0.7412]]}}, "notes_on_the_results": {"notes": ["No lower state came from starting with parallel spins."], "on_the_method": {"known_error": "On compounds with a large volume per atom in our tests, it missed measured formation enthalpies by 0.06 eV per atom and volumes by 1.7% on average. Its competing phases and elements may have used any of our builds. Put on one zero, their energies agreed within 0.13 meV per atom in nine of ten, but about one magnetic run in fifty ended in another state."}}, "run_times": {"relaxation_and_ground_state": ["The learned potential PET-MAD, first guess at the structure, which DFT may not use (12 atoms): 18 s on 4 vCPUs (AMD EPYC).", "r²SCAN+rVV10 single point (12 atoms, 3×3×3 k-mesh, spin-polarised): 13 s on 4 vCPUs (AMD EPYC).", "r²SCAN+rVV10 single point, 4 runs (12 atoms): from 6 s (96 k-points, light settings) to 16 s (256 k-points) on 16 vCPUs (AMD EPYC), summing to 42 s.", "r²SCAN+rVV10 relaxation (12 atoms, 5×5×5 k-mesh, 5 steps): 16 s on 16 vCPUs (AMD EPYC).", "r²SCAN+rVV10 single point with band energies (12 atoms, 135 k-points, bands at 211 k-points): 20 s on 16 vCPUs (AMD EPYC).", "r²SCAN+rVV10 single point with density of states (12 atoms, 63 k-points, 504-point k-mesh for the density of states): 18 s on 16 vCPUs (AMD EPYC).", "r²SCAN+rVV10+SOC single point with density of states (12 atoms, 63 k-points, 504-point k-mesh for the density of states): 69 s on 16 vCPUs (AMD EPYC).", "Together these used 46 vCPU-minutes."]}}